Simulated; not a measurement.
{"formula": "MnAu2Zn6", "space_group": "C2/m", "property": "altermagnetism and spin splitting", "method": {"name": "r²SCAN", "program": "dft", "known_error": "Its classing of a given order agreed with a second analysis for all 137 antiferromagnets in our tests, so it is as sure as the calculated order and structure."}, "notes": ["The values leave out spin–orbit coupling.", "The remaining notes are on the crystal's structure and ground state.", "r²SCAN can give a metal moments that are too large, or that the real one lacks, and can choose the wrong order."], "structure": {"cell": {"a": 11.748, "b": 3.862, "c": 6.344, "beta": 110.81}, "sites": [["Mn", "2a", 0, 0, 0], ["Au", "4i", 0.4399, 0, 0.6754], ["Zn", "4i", 0.1089, 0, 0.6666], ["Zn", "4i", 0.2248, 0, 0.3338], ["Zn", "4i", 0.3283, 0, 1.0022]], "relaxed_in": "r²SCAN", "starting_structure": "a calculated one from the Alexandria database"}, "values": {"is_altermagnet": false, "largest_spin_moment_within_a_sphere_μB": 3.97}, "ground_state": {"method": "r²SCAN", "program": "dft", "energy_above_hull_meV_per_atom": 52, "magnetic_order": "antiferromagnetic"}, "notes_on_the_results": {"notes": ["In the calculated order, spins are parallel out to 6.18 Å, and opposed in all of the Mn–Mn pairs at 6.34 Å and in all at 7.21 Å. The real crystal's pattern can be another.", "It isn't an altermagnet, since a translation takes one spin's atoms to the other's, which makes the two spins' bands the same at every k-point. None of the orders that were searched is one."]}}